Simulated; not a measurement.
{"formula": "RbFe(SO4)2", "space_group": "P-3", "property": "magnetic ground state among collinear orders", "method": {"name": "r²SCAN+U (U = 2.5 eV on Fe)", "program": "dft", "known_error": "On oxides and halides with a U in our tests, it told rightly whether a magnet has a net moment or is an antiferromagnet in 158 of 184, missed measured ordered moments by 0.3 μB on average, and gave an order to 10 of 11 that really have none. Its competing phases and elements may have used one too. Put on one zero, their energies agreed within 0.13 meV per atom in nine of ten, but about one magnetic run in fifty ended in another state."}, "notes": ["The moments are spins alone, and a site's is that within a sphere whose radius is about 0.4 of its atom's shortest bond.", "A label such as O2 counts that element's sites, in the structure's order.", "In our tests on oxides, the gap in r²SCAN with a U missed measured ones by 0.5 eV on average, and was about as often too wide as too narrow.", "The nearest spins form triangles, whose three spins can't all be opposed. So a non-collinear order, which this search leaves out, may be lower."], "caution": "Some of these results are doubtful; see the notes after them.", "structure": {"cell": {"a": 4.871, "c": 8.328}, "sites": [["Rb", "1a", 0, 0, 0], ["Fe", "1b", 0, 0, 0.5], ["S", "2d", "1/3", "2/3", 0.2964], ["O", "2d", "1/3", "2/3", 0.1222], ["O", "6g", 0.0703, 0.36, 0.3569]], "relaxed_in": "r²SCAN+U (U = 2.5 eV on Fe)", "starting_structure": "a calculated one from the Materials Cloud three-dimensional crystals database, as copied in the data set Massive Atomic Diversity"}, "values": {"magnetic_order": "antiferromagnetic", "kind_of_order_is_decided_in_this_method": true, "net_moment_μB_per_formula_unit": 0.0, "site_moments_μB": {"Fe": [4.07, -4.07], "O2": [0.06, -0.06]}, "list_of_orders": [{"order": "the ground state's order (spins opposed in 2/3 of the Fe–Fe pairs at 4.87 Å and none at 8.33 Å)", "energy_meV_per_magnetic_atom": -4.5}, {"order": "spins opposed in 2/3 of the Fe–Fe pairs at 4.87 Å and all at 8.33 Å", "energy_meV_per_magnetic_atom": -4.5}, {"order": "spins opposed in none of the Fe–Fe pairs at 4.87 Å and all at 8.33 Å", "energy_meV_per_magnetic_atom": 0.0}, {"order": "parallel spins", "energy_meV_per_magnetic_atom": 0}]}, "ground_state": {"method": "r²SCAN+U", "program": "dft", "energy_above_hull_meV_per_atom": 0}, "notes_on_the_results": {"notes": ["By their coarse meshes of k-points, the list's energies can be several meV off.", "Spins are opposed in 2/3 of the Fe–Fe pairs at 4.87 Å. The spins form alternating (100) layers, 4.2 Å apart.", "This is the lowest state found from five collinear starts. The list's distances and energies, per Fe, are from rougher runs with fewer k-points, on the structure relaxed from parallel spins. With the full k-points, and relaxed only where that promised a gain, this state lies 4.5 meV per Fe below parallel spins. Relaxing this order promised next to no gain, so its structure is the one to which the parallel start relaxed. The list leaves out the state without moments, which lies at +3001."]}}